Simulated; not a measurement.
{"formula": "BaAu2SnS4", "space_group": "C222_1", "property": "Seebeck coefficient against doping and temperature", "of": {"carriers": "electrons"}, "method": {"name": "Boltzmann equation at a constant relaxation time, on r²SCAN's bands with spin–orbit coupling and without rVV10", "program": "The DFT code and BoltzTraP2 26.3.1", "known_error": "In our tests on 18 doped crystals with gaps under 1 eV in r²SCAN, it missed 76 measured coefficients by 24 μV/K in the median, and nine in ten by under 100. Our checks add no k-points between the lines that a note describes, so a value can occasionally be off by several times what they show, above all where many bands cross near an edge, as in a supercell."}, "notes": ["Each mass is that of one parabolic band with as many electrons and the same conductivity or Seebeck coefficient. Those are of the electrons alone, and count the undoped crystal's own among them.", "The values without an axis are for grains of all orientations side by side.", "While one sign of carrier conducts, the coefficient depends on how the relaxation time changes with energy, and not on its length. The second set of values has scattering in proportion to the density of states, which in doped crystals missed measurements by more, nearly always falling short, and sometimes had the wrong sign.", "The highest power factor is sought among the dopings of 10¹⁷ to 10²¹ per cm³ that give the coefficient the carriers' own sign, and leave the Fermi level within 0.5 eV of the gap.", "Doping only moves the Fermi level in the static crystal's bands, which is crude at 10²¹ per cm³. Phonon drag and polarons are left out, and whether the crystal can be so doped or so heated isn't calculated."], "caution": "Some of these results are doubtful; see the notes after them.", "structure": {"cell": {"a": 6.709, "b": 10.991, "c": 10.955}, "sites": [["Ba", "4b", 0, 0.2201, 0.25], ["Au", "8c", 0.003, 0.0932, 0.5971], ["Sn", "4a", 0.499, 0, 0], ["S", "8c", 0.2152, 0.3222, 0.0055], ["S", "8c", 0.2137, 0.4885, 0.3202]], "relaxed_in": "r²SCAN+rVV10", "starting_structure": "a calculated one from the Open Quantum Materials Database"}, "values": {"net_doping_per_cm3": [1e+18, 1e+19, 1e+20, 1e+21], "seebeck_coefficient_microvolt_per_K": {"300 K": [-377, -188, -58, -23], "600 K": [-470, -276, -113, -42], "900 K": [-516, -341, -167, -62]}, "seebeck_coefficient_with_scattering_by_density_of_states_microvolt_per_K": {"300 K": [-330, -144, -24, 49], "600 K": [-412, -218, -52, 73], "900 K": [-454, -270, -88, 58]}, "seebeck_coefficient_by_axis_microvolt_per_K": {"a": {"300 K": [-379, -190, -59, 0], "600 K": [-471, -277, -110, -8], "900 K": [-521, -335, -156, -28]}, "b": {"300 K": [-377, -188, -56, -20], "600 K": [-468, -274, -108, -31], "900 K": [-504, -335, -158, -46]}, "c": {"300 K": [-374, -186, -57, -41], "600 K": [-470, -276, -120, -71], "900 K": [-518, -352, -184, -92]}}, "conductivity_over_relaxation_time_1e18_per_ohm_m_s": {"300 K": [0.067, 0.66, 5.6, 22], "600 K": [0.06, 0.59, 5.0, 19], "900 K": [0.049, 0.47, 4.0, 17]}, "conductivity_over_relaxation_time_by_axis_1e18_per_ohm_m_s": {"a": {"300 K": [0.081, 0.81, 7.1, 22], "600 K": [0.074, 0.73, 6.3, 19], "900 K": [0.06, 0.58, 4.8, 16]}, "b": {"300 K": [0.048, 0.48, 4.0, 13], "600 K": [0.043, 0.43, 3.6, 12], "900 K": [0.035, 0.33, 2.8, 10]}, "c": {"300 K": [0.071, 0.69, 5.7, 31], "600 K": [0.063, 0.61, 5.2, 27], "900 K": [0.053, 0.5, 4.3, 23]}}, "undoped_seebeck_coefficient_microvolt_per_K": {"600 K": -101, "900 K": -36}, "undoped_seebeck_coefficient_with_scattering_by_density_of_states_microvolt_per_K": {"600 K": -301, "900 K": -170}, "undoped_seebeck_coefficient_by_axis_microvolt_per_K": {"a": {"600 K": -461, "900 K": -287}, "b": {"600 K": 33, "900 K": 67}, "c": {"600 K": 80, "900 K": 81}}, "undoped_conductivity_over_relaxation_time_1e18_per_ohm_m_s": {"600 K": 0.00031, "900 K": 0.011}, "undoped_conductivity_over_relaxation_time_by_axis_1e18_per_ohm_m_s": {"a": {"600 K": 0.00029, "900 K": 0.011}, "b": {"600 K": 0.00026, "900 K": 0.0093}, "c": {"600 K": 0.00039, "900 K": 0.014}}, "undoped_carriers_of_each_sign_per_cm3": {"600 K": 2900000000000000.0, "900 K": 1.3e+17}, "fermi_level_above_the_conduction_band_bottom_eV": {"300 K": [-0.05, 0.02, 0.17, 0.44], "600 K": [-0.16, -0.03, 0.15, 0.41], "900 K": [-0.3, -0.11, 0.1, 0.38]}, "conductivity_mass_in_electron_masses": {"300 K": [0.42, 0.43, 0.5, 1.3], "600 K": [0.47, 0.48, 0.56, 1.5], "900 K": [0.59, 0.6, 0.71, 1.7]}, "seebeck_mass_in_electron_masses": {"300 K": [0.4, 0.4, 0.42, 0.76], "600 K": [0.42, 0.42, 0.45, 0.71], "900 K": [0.47, 0.47, 0.51, 0.7]}, "highest_power_factor_over_relaxation_time_1e10_W_per_m_K2_s": {"300 K": 2.5, "600 K": 6.6, "900 K": 11}, "doping_at_that_power_factor_per_cm3": {"300 K": 2e+19, "600 K": 6e+19, "900 K": 1e+20}, "seebeck_coefficient_at_that_power_factor_microvolt_per_K": {"300 K": -137, "600 K": -140, "900 K": -148}, "gap_of_these_bands_eV": 0.94}, "ground_state": {"method": "r²SCAN+rVV10", "program": "dft", "energy_above_hull_meV_per_atom": 0, "magnetic_order": "none"}, "notes_on_the_results": {"notes": ["The undoped crystal's own electrons and holes change the coefficient by 10 μV/K or more up to 10¹⁸ per cm³ at 900 K, and the second set's often at heavier doping and lower temperature too. Those values hang on the gap, and on giving electrons and holes the same relaxation time. r²SCAN usually makes a gap too narrow. HSE06 gives these bands a gap of 1.40 eV.", "The bands have a gap of 0.94 eV, against a gap of 1.02 eV without spin–orbit coupling.", "Within 0.3 eV of their bottom, the conduction bands have minima at Γ (one valley).", "The sums count the calculated bands' states within 1.2 eV of the band edges, with BoltzTraP2's limit on the Fermi function's argument (fd._FD_XMAX) set to 60. For the second set, our script finds the mean squared velocity at each energy in bins of 0.005 meV, on up to eight randomly shifted k-meshes.", "BoltzTraP2 interpolated the bands from 325 k-points that symmetry leaves distinct, and misses further points near the edges by about 1 meV. The crystal's lattice planes lie up to 11.0 Å apart, so each k-point near a band edge was put on a line of 12 across the zone, at right angles to those planes. As a check, the sums were repeated with lines of half as many, and with a Fourier series that is smoother from one line to the next, each time with other random shifts. That changes the given tables of Seebeck coefficients and conductivities by 2% or less, with a coefficient's size taken as at least 86 μV/K and at most 500.", "The undoped values hang on the gap, and the coefficient above all on the assumption that electrons and holes have the same relaxation time. At 600 K they hold only for a perfect crystal, since a real one's defects can outnumber so few carriers. At 300 K so few carriers cross the gap that they aren't given.", "The remaining notes are on the crystal's structure and ground state.", "At its size, the gap in r²SCAN+rVV10 is typically 20 to 40% too narrow, by our tests, and can be under half the real one."]}, "run_times": {"this_property": ["r²SCAN single point, 2 runs (16 atoms): 16 s (32 k-points) and 35 s (108 k-points) on 4 vCPUs (AMD EPYC).", "r²SCAN single point with band energies (16 atoms, 32 k-points, bands at 54 k-points): 18 s on 16 vCPUs (AMD EPYC).", "r²SCAN single point with band energies (16 atoms, 32 k-points, bands at 8 k-points): 47 s on 4 vCPUs (Intel Xeon).", "r²SCAN+SOC single point with band energies, 4 runs (16 atoms, 32 k-points): from 37 s (bands at 26 k-points) to 12 min (bands at 212 k-points) on 16 vCPUs, summing to 16 min.", "BoltzTraP2, band interpolation and Boltzmann transport, 3 runs (16 atoms, 10 bands): from 11 s (255 irreducible k-points) to 14 s (325 irreducible k-points) on 4 vCPUs (AMD EPYC), summing to 37 s.", "BoltzTraP2, band interpolation and search for valleys (16 atoms, 10 bands, 119 irreducible k-points): 3 s on 4 vCPUs (Intel Xeon).", "Together these used 4.5 vCPU-hours."]}}